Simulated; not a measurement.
{"title": "First ligand exchange, on α-cristobalite SiO₂(101) with 4.9 single silanols per nm²: Nb(NtBu)(NEt₂)₃ binds at O–H and loses NEt₂ as HNEt₂", "sort": "first ligand exchange", "process": "Steps of this sort occur in a precursor's half-cycle of atomic layer deposition. These molecules and this surface are one of many combinations that were calculated for comparison, and need not be a working process.", "equation": "O–H* + Nb(NtBu)(NEt₂)₃ → O–Nb(NtBu)(NEt₂)₂* + HNEt₂", "notation": "A star marks what is bound to the surface. NtBu is tert-butylimido and NEt₂ is diethylamido.", "surface": "α-cristobalite SiO₂(101) with 4.9 single silanols per nm²", "molecules": ["Nb(NtBu)(NEt₂)₃, (tert-butylimido)tris(diethylamido)niobium (TBTDEN)", "HNEt₂, diethylamine"], "series": [{"series": "on several surfaces: Nb(NtBu)(NEt₂)₃ binds at X–H and loses NEt₂ as HNEt₂", "what_changes": "the surface", "here": "α-cristobalite SiO₂(101) with 4.9 single silanols per nm²"}, {"series": "on α-cristobalite SiO₂(101) with 4.9 single silanols per nm²: M(NtBu)(NEt₂)₃ binds at O–H and loses NEt₂ as HNEt₂", "what_changes": "the central atom M", "here": "Nb"}], "method": {"slab": "The slab was cut from the bulk crystal, with two sheets of tetrahedra. Its lowest layers are held at the bulk's places, and their cut bonds are capped with H. Its top was annealed with the learned potential PET-MAD-S 1.6, and r²SCAN+rVV10 then chose among several forms. The cell has r²SCAN+rVV10's own lattice constants. For this record DFT relaxed all but the 40 held atoms of the slab's 112 (Si₃₂H₁₆O₆₄), in a periodic cell of 12.86 by 12.86 Å at 99° (1.63 nm²) that is 30 Å high. Any DFT that went into making the slab beforehand, as for its lattice constants, was done in our DFT code, another plane-wave PAW code.", "dft": "Plane-wave PAW DFT in VASP 6.6.1, with a cutoff of 500 eV, the Γ point alone, Gaussian smearing of 0.01 eV and a dipole correction. Each gas is one molecule in a box, at the same cutoff. The PAW datasets are VASP's C_GW_new, H_GW, N_GW_new, Nb_sv_GW, O_GW_new and Si, whose projectors are applied in real space on slabs. Structures were converged on r²SCAN+rVV10's own forces, to 0.03 eV/Å unless a doubt says otherwise, by our optimiser, in which a learned potential only chooses the next point. Each energy is then a single point from a fresh start, with its total moment held at a whole number. Where a closed shell on a slab had orbitals that polarise easily, or a narrow gap, a start with opposed moments was tried too, and a triplet if that won, if the gap was narrow or, in r²SCAN+rVV10, if one atom had filled and empty levels close together. A molecule with a small gap was tried at other total moments. Other methods began from r²SCAN+rVV10's moments, and on a slab kept an open shell's total. The lowest state is given, and that search can miss a lower one. The values in HSE06-D3(BJ), rev-vdW-DF2 and RPBE are such single points on r²SCAN+rVV10's structures, and not those methods' own minima or saddles. RPBE has no dispersion term, so can put a state that dispersion binds, as it does a large adsorbed molecule, far too high. Short launches in RPBE start each run, seed its spins, and print the charges of r²SCAN+rVV10's orbitals, which they then hold still. Their energies and forces, of which VASP can warn, aren't used.", "search": "Paths were searched with the potential PET-MAD (PET-MAD-S 1.6, learned from r²SCAN without spin), with D3(BJ) added. From 16 choices of reacting atoms it relaxed 224 poses with the bonds half made, tried to climb from 32 of them to saddles, and drove the bonds from 20 other starts, and found 45 paths, repeats included. The choices were of these sorts: at an OH bonded to one Si, with that group's own hydrogen; at an OH bonded to one Si, with the proton of a neighbour, an OH bonded to one Si; at an OH bonded to one Si, with that group's own hydrogen, from a start that also touches an OH bonded to one Si. A second learned potential made 185 further searches for saddles and relaxed 200 poses of the adsorbed gas. The path that is given began as the second potential's proposal. 8 of the lowest paths were then tried in DFT. The record gives one that runs downhill from the gas if there is one, and otherwise the lowest, preferring those without side reactions. A lower path, or another reaction altogether, may exist. Any barrier between the gas and the path's start wasn't searched for in DFT.", "clusters": "A value “on a cluster” is the slab's in HSE06-D3(BJ), plus the named method's less HSE06-D3(BJ)'s on C16H43N4NbOSi, which is cut from each structure around the reacting atoms, with H on its 3 cut bonds. A gas is its own cluster. Those runs are PySCF's, all-electron and scalar-relativistic (X2C), with density fitting and no counterpoise correction. The functionals are in x2c-TZVPPall with added diffuse functions, and the VV10 and rVV10 terms are evaluated on densities that were converged without them. Whatever the cluster leaves out, such as most of a molecule's binding by dispersion, stays the hybrid's. As a test of the cut, the change from r²SCAN+rVV10 to HSE06-D3(BJ) in the reaction energy differs by 0.14 eV between cluster and slab, or 9% of that value. In six other cases, ωB97M-V's values on a cluster lay a mean 0.07 eV (6%) from its values on the whole slab in our DFT code, mostly binding more, and 0.19 eV (25%) for one adsorption."}, "known_errors": ["This sort of step missed our check against measurements. Against 4 measured apparent activation energies, of silanes with silica's OH and of water with Al–CH₃, with zero-point terms added, r²SCAN+rVV10 was off by 0.27 eV on average (31% of their mean size), and too low in 2. On the same structures the error was 0.26 eV (30%) in HSE06-D3(BJ), 0.28 eV (33%) in rev-vdW-DF2, 0.48 eV (56%) in RPBE. Of 5 differences over 0.3 eV between those cases, r²SCAN+rVV10 had the right sign in 3, and was off by 0.45 eV (55%) on average. One reference was measured in supercritical CO₂, and one is our slope through two measured rates. No barrier of a metal precursor, or on a nitride, was checked. As a rough test of energies, one molecule's ligand exchanges in r²SCAN+rVV10 released this share of a whole cycle's measured heat, which includes the film's condensation: 72% for Al₂O₃. These checks, and any counts of repeated searches, are from calculations in our DFT code, another code. On our DFT code's structures for 81 cases, VASP's barriers and energies differed from that code's by a mean 0.016 eV in r²SCAN+rVV10 (1.4% of their mean size), by 0.009 eV or less in HSE06-D3(BJ) and RPBE (under 1%), and by 0.031 eV in rev-vdW-DF2 (3%). In the 38 quickest of 64 cases that were repeated whole, r²SCAN+rVV10's values differed by a median 0.013 eV (1%). But three of those searches ended with another path or site, and had values up to fourfold, or 1.5 eV, apart.", "In 97 random steps of this kind, searched with one potential, a second search with twice the tries found a path more than 0.1 eV lower, or one with no barrier, in 16, where barriers averaged 0.9 eV. Three slower ones hadn't ended, and neither search can find a mechanism that wasn't among its routes.", "In our DFT code, a finer k-mesh moved barriers and reaction energies by under 0.01 eV on average (under 1%), and by 0.17 eV at most.", "Energies are electronic ones, extrapolated to no smearing, with no zero-point, thermal or entropy terms and no spin–orbit coupling. They hold for this slab and coverage, and the slab's size wasn't varied for this case."], "reacting_bonds": {"site_and_mechanism": "at an OH bonded to one Si, with that group's own hydrogen", "bonds_to_form": ["H109–N145", "Nb113–O105"], "bonds_to_break": ["O105–H109"], "bonds_free_to_break_or_stay": ["Nb113–N145"]}, "outcome": "No barrier was found along this path. DFT followed it downhill to the reacted state. It starts 0.52 eV below the reactants apart, with the gas's nearest atom 2.5 Å from one of the surface's. The gas can also stay whole, as the adsorbed complex, and the barrier from that is unknown. The path's largest rise is from the path's end to the products apart.", "values": [{"quantity": "barrier from the path's start to its end", "definition": "No saddle was found, in r²SCAN+rVV10. The other methods didn't test that.", "eV": {"r²SCAN+rVV10": 0.0}}, {"quantity": "largest rise", "definition": "Each method's own largest rise from one state to a later one, between the reactants and the products, among the states that it calculated, but for the adsorbed complex. In r²SCAN+rVV10 it's from the path's end to the products apart.", "eV": {"r²SCAN+rVV10": 0.45, "HSE06-D3(BJ)": 0.29, "rev-vdW-DF2": 0.31, "RPBE": 0.56, "ωB97M-V on a cluster": 0.41}, "agreement": "The slab's 3 methods with dispersion span 0.16 eV, or 36% of r²SCAN+rVV10's value."}, {"quantity": "adsorption energy", "definition": "The energy of the adsorbed complex less that of the reactants apart. It's negative where the gas binds, before it reacts. Only places near the reacting sites were searched.", "eV": {"r²SCAN+rVV10": -1.37, "HSE06-D3(BJ)": -1.38, "rev-vdW-DF2": -1.24, "RPBE": 0.43, "ωB97M-V on a cluster": -1.39}, "agreement": "The slab's 3 methods with dispersion agree on the sign, and span 0.14 eV, or 10% of r²SCAN+rVV10's value. RPBE, without dispersion, has the opposite sign to r²SCAN+rVV10."}, {"quantity": "reaction energy", "definition": "The energy of the products apart less that of the reactants apart. It's negative where the step releases energy. The surface after was relaxed from this path's end, and may not be in its lowest form.", "eV": {"r²SCAN+rVV10": -1.59, "HSE06-D3(BJ)": -1.7, "rev-vdW-DF2": -1.44, "RPBE": -0.63, "ωB97M-V on a cluster": -1.71}, "agreement": "The slab's 3 methods with dispersion agree on the sign, and span 0.26 eV, or 16% of r²SCAN+rVV10's value. RPBE, without dispersion, has the same sign as r²SCAN+rVV10."}, {"quantity": "reaction energy to the lowest product found", "definition": "The same equation's energy, to the lowest product of a separate search over sites and conformers, which a learned potential proposed and DFT relaxed. No path to that product was calculated. This case's series take this value. Its route or site, before it relaxed: at an OH bonded to one Si, with that group's own hydrogen. In it O105 is bonded to Si81 and Nb113; Nb113 is bonded to N118, O105, N160 and N145.", "eV": {"r²SCAN+rVV10": -1.75, "HSE06-D3(BJ)": -1.85, "rev-vdW-DF2": -1.63, "RPBE": -0.8}, "agreement": "The slab's 3 methods with dispersion agree on the sign, and span 0.22 eV, or 13% of r²SCAN+rVV10's value. RPBE, without dispersion, has the same sign as r²SCAN+rVV10."}, {"quantity": "reaction energy before anything leaves", "definition": "The energy of the path's end less that of the reactants apart.", "eV": {"r²SCAN+rVV10": -2.04, "HSE06-D3(BJ)": -1.98, "rev-vdW-DF2": -1.75, "RPBE": 0.56, "ωB97M-V on a cluster": -2.13}, "agreement": "The slab's 3 methods with dispersion agree on the sign, and span 0.29 eV, or 14% of r²SCAN+rVV10's value. RPBE, without dispersion, has the opposite sign to r²SCAN+rVV10."}, {"quantity": "desorption energy of what leaves", "definition": "The energy of the products apart less that of the path's end. It includes the surface's relaxation afterwards, and no barrier to it was searched for.", "eV": {"r²SCAN+rVV10": 0.45, "HSE06-D3(BJ)": 0.29, "rev-vdW-DF2": 0.31, "RPBE": -1.19, "ωB97M-V on a cluster": 0.41}, "agreement": "The slab's 3 methods with dispersion agree on the sign, and span 0.16 eV, or 36% of r²SCAN+rVV10's value. RPBE, without dispersion, has the opposite sign to r²SCAN+rVV10."}], "notes": ["HSE06-D3(BJ)'s exact exchange is on VASP's coarser grid (PRECFOCK = Fast). "], "states": {"about": "All of these are r²SCAN+rVV10's, unless a key names another method. An atom's number is its place in the cell, and a bonded neighbour is any atom within about 1.3 times the sum of the covalent radii, which at a saddle can be a mere contact. Energies count from the surface before the step, with any arriving gas far away. Stiff vibrations are the harmonic ones above 1300 cm⁻¹, of the atoms around the reacting bonds alone. A slab's gap and edges are those of the whole thin slab at its k-points, surface states and underside included, so they aren't the material's own. Where a molecule has no bound empty level, its LUMO is a state of its box. The dipole is the whole cell's, and is positive where its positive end is on top. Bader's charges are from VASP's smooth valence density, in basins that critic2 found, and in tests lay up to 0.23 e from those of our DFT code (about 6% of Si's, and 10% of H's). ", "in_order": [{"state": "the surface before the step", "is": "a minimum", "lengths_Å": {"O105–H109": 0.96}, "stiff_vibrations_per_cm": [3772], "bonded_neighbours_Å": {"O105": "H109 0.96, Si81 1.63", "H109": "O105 0.96"}, "bader_charges_e": {"O105": -1.48, "H109": 0.69}, "gap_eV": {"r²SCAN+rVV10": 6.71, "HSE06-D3(BJ)": 7.76}, "band_edges_from_the_vacuum_eV": {"r²SCAN+rVV10": {"highest_filled": -8.31, "lowest_empty": -1.6}, "HSE06-D3(BJ)": {"highest_filled": -9.2, "lowest_empty": -1.44}}, "dipole_e_Å": -0.1}, {"state": "the arriving gas", "is": "a molecule of NbC₁₆H₃₉N₄", "lengths_Å": {"Nb113–N145": 2.01}, "bonded_neighbours_Å": {"Nb113": "N118 1.77, N160 1.99, N145 2.01, N130 2.02", "N145": "C144 1.46, C146 1.46, Nb113 2.01"}, "bader_charges_e": {"Nb113": 2.33, "N145": -1.29}, "homo_lumo_gap_eV": {"r²SCAN+rVV10": 3.76, "HSE06-D3(BJ)": 4.61}}, {"state": "the adsorbed complex", "is": "a minimum off the path, the lowest that was found with the gas whole, which may lie at another site", "energy_eV": -1.37, "lengths_Å": {"Nb113–N145": 2.04, "N130–H102": 1.67, "N145–H109": 1.8}, "bonded_neighbours_Å": {"H102": "O98 1.02", "H109": "O105 0.99", "Nb113": "N118 1.76, N160 1.99, N145 2.04, N130 2.08", "N130": "C129 1.47, C131 1.48, Nb113 2.08", "N145": "C146 1.47, C144 1.47, Nb113 2.04"}, "bader_charges_e": {"H102": 0.66, "H109": 0.67, "Nb113": 2.3, "N130": -1.25, "N145": -1.28, "sum over the atoms from the gas": 0.16}, "gap_eV": {"r²SCAN+rVV10": 3.98, "HSE06-D3(BJ)": 4.91}, "dipole_e_Å": 0.83}, {"state": "the path's start", "is": "no minimum, but the point from which DFT's free relaxation began, as the potential's search placed it", "energy_eV": -0.52, "lengths_Å": {"H109–N145": 2.55, "Nb113–O105": 4.6, "O105–H109": 0.97, "Nb113–N145": 2.05}}, {"state": "the path's end", "is": "a minimum", "energy_eV": -2.04, "lengths_Å": {"H109–N145": 1.02, "Nb113–O105": 2.12, "O105–H109": 2.49, "Nb113–N145": 2.37}, "bonded_neighbours_Å": {"O105": "Si81 1.59, Nb113 2.12", "H109": "N145 1.02", "Nb113": "N118 1.77, N130 2.01, N160 2.05, N145 2.37, O105 2.12", "N145": "H109 1.02, C146 1.48, C144 1.49, Nb113 2.37"}, "bader_charges_e": {"O105": -1.54, "H109": 0.47, "Nb113": 2.41, "N145": -1.2}, "gap_eV": {"r²SCAN+rVV10": 3.29, "HSE06-D3(BJ)": 4.13}, "dipole_e_Å": 0.49}, {"state": "the surface after the step", "is": "a minimum", "lengths_Å": {"Nb113–O105": 1.98}, "bonded_neighbours_Å": {"O105": "Si81 1.60, Nb113 1.98", "Nb113": "N118 1.79, N160 1.98, N130 1.98, O105 1.98"}, "bader_charges_e": {"O105": -1.48, "Nb113": 2.39}, "gap_eV": {"r²SCAN+rVV10": 3.86, "HSE06-D3(BJ)": 4.78}, "band_edges_from_the_vacuum_eV": {"r²SCAN+rVV10": {"highest_filled": -5.22, "lowest_empty": -1.37}, "HSE06-D3(BJ)": {"highest_filled": -5.82, "lowest_empty": -1.04}}, "dipole_e_Å": 0.61}, {"state": "the leaving gas", "is": "a molecule of C₄H₁₁N", "lengths_Å": {"H109–N145": 1.02}, "bonded_neighbours_Å": {"H109": "N145 1.02", "N145": "H109 1.02, C146 1.46, C144 1.46"}, "bader_charges_e": {"H109": 0.4, "N145": -1.17}, "homo_lumo_gap_eV": {"r²SCAN+rVV10": 5.13, "HSE06-D3(BJ)": 5.59}}]}, "structures": {"about": "Positions in Å of the reacting groups and the atoms that hold them, with the vacuum along +z. The slab is periodic in its plane, so two bonded atoms may be printed a cell apart. The minima and saddles are r²SCAN+rVV10's.", "the path's start": "Si81 5.09 12.23 12.81; O105 4.85 11.44 14.23; H109 5.23 11.70 15.08; Nb113 4.65 11.87 18.80; C114 3.43 8.18 19.53; C115 2.63 9.39 19.02; C116 2.03 9.07 17.65; C117 1.52 9.72 20.02; N118 3.52 10.52 18.90; H119 4.25 7.95 18.83; H120 3.87 8.38 20.51; H121 2.79 7.30 19.61; H122 2.82 8.85 16.93; H123 1.46 9.93 17.28; H124 1.36 8.21 17.71; H125 1.95 9.95 21.00; H126 0.83 8.88 20.13; H127 0.96 10.60 19.68; C128 1.63 13.94 19.68; C129 2.14 13.63 18.27; N130 3.59 13.47 18.23; C131 4.31 14.72 18.00; C132 4.43 15.09 16.53; H133 2.10 14.84 20.08; H134 1.87 13.11 20.35; H135 0.54 14.09 19.68; H136 1.83 14.43 17.58; H137 1.67 12.70 17.92; H138 5.33 14.64 18.42; H139 3.84 15.54 18.56; H140 3.44 15.17 16.06; H141 4.99 14.32 15.99; H142 4.94 16.05 16.40; C143 7.19 9.28 18.39; C144 6.42 9.92 17.24; N145 6.10 11.34 17.45; C146 7.27 12.22 17.49; C147 8.19 12.11 16.28; H148 8.17 9.74 18.52; H149 6.63 9.39 19.32; H150 7.35 8.21 18.20; H151 6.99 9.80 16.30; H152 5.47 9.40 17.10; H153 6.91 13.26 17.56; H154 7.88 12.05 18.40; H155 7.64 12.20 15.34; H156 8.72 11.15 16.29; H157 8.94 12.91 16.30; C158 7.58 12.81 21.58; C159 6.25 13.18 20.92; N160 5.37 12.04 20.67; C161 5.03 11.27 21.86; C162 4.32 12.07 22.95; H163 8.08 12.02 21.03; H164 7.43 12.47 22.61; H165 8.23 13.68 21.62; H166 5.74 13.95 21.51; H167 6.47 13.65 19.95; H168 4.38 10.45 21.54; H169 5.93 10.80 22.28; H170 4.97 12.84 23.37; H171 3.43 12.55 22.55; H172 4.02 11.41 23.77", "the path's end": "Si81 5.06 12.20 12.89; O105 4.93 11.49 14.30; H109 6.82 10.06 15.06; Nb113 4.58 11.25 16.38; C114 3.60 7.50 17.02; C115 2.68 8.70 16.75; C116 1.82 8.39 15.53; C117 1.77 8.96 17.96; N118 3.49 9.87 16.50; H119 4.24 7.31 16.15; H120 4.23 7.68 17.89; H121 3.00 6.60 17.21; H122 2.46 8.22 14.66; H123 1.13 9.21 15.31; H124 1.23 7.48 15.69; H125 2.36 9.13 18.86; H126 1.11 8.10 18.13; H127 1.15 9.84 17.78; C128 2.12 13.61 18.42; C129 2.14 13.18 16.95; N130 3.47 12.93 16.42; C131 4.33 14.11 16.29; C132 3.89 15.13 15.26; H133 2.62 14.57 18.56; H134 2.63 12.87 19.03; H135 1.09 13.72 18.77; H136 1.63 13.96 16.36; H137 1.56 12.26 16.83; H138 5.34 13.76 16.01; H139 4.45 14.60 17.27; H140 2.93 15.58 15.51; H141 3.82 14.67 14.27; H142 4.63 15.94 15.20; C143 8.62 9.04 17.21; C144 7.14 9.24 16.91; N145 6.75 10.37 16.03; C146 7.57 11.60 16.16; C147 8.76 11.68 15.23; H148 9.19 8.83 16.31; H149 9.05 9.90 17.72; H150 8.72 8.19 17.88; H151 6.72 8.34 16.44; H152 6.61 9.38 17.86; H153 6.93 12.47 15.94; H154 7.86 11.69 17.21; H155 8.42 11.67 14.19; H156 9.45 10.86 15.37; H157 9.30 12.62 15.38; C158 6.97 12.39 19.80; C159 5.76 12.58 18.88; N160 5.18 11.35 18.34; C161 4.94 10.35 19.37; C162 3.96 10.77 20.46; H163 7.73 11.74 19.34; H164 6.69 11.93 20.75; H165 7.43 13.36 20.02; H166 5.00 13.17 19.42; H167 6.08 13.21 18.04; H168 4.56 9.45 18.88; H169 5.88 10.05 19.86; H170 4.30 11.65 21.00; H171 2.98 11.00 20.03; H172 3.83 9.96 21.18"}, "run_times": ["search for the step's paths with the learned potential PET-MAD and D3(BJ) (172 atoms): 12,164 s on 16 vCPUs (AMD EPYC).", "first guesses at the step's saddles with the learned potential PET-MAD and D3(BJ) (172 atoms): 1,577 s on 16 vCPUs (AMD EPYC).", "searches for saddles and their ends with a learned potential, and not DFT, 3 runs (172 atoms): 24 to 363 s each on one shared H100.", "relaxations with a learned potential, and not DFT, 2 runs (156 to 172 atoms): 69 s each on one shared H100.", "checks of the proposed structures with the learned potential PET-MAD and D3(BJ), 2 runs (172 atoms): 190 to 552 s each on 8 vCPUs (AMD EPYC).", "search for the lowest product with the learned potential PET-MAD and D3(BJ) (172 atoms): 1,099 s on 16 vCPUs (AMD EPYC).", "single points of a molecule or a capped cluster in HSE06-D3(BJ), ωB97M-V, r²SCAN+rVV10, in a triple-zeta basis, in PySCF, 2 runs (6 to 16 atoms): 18 to 65 s each on 8 vCPUs (AMD EPYC).", "single points of a molecule or a capped cluster in HSE06-D3(BJ), ωB97M-V, r²SCAN+rVV10, in a triple-zeta basis, in PySCF, 2 runs (50 to 60 atoms): 499 to 754 s each on 32 vCPUs (AMD EPYC).", "single points of a molecule or a capped cluster in HSE06-D3(BJ), ωB97M-V, r²SCAN+rVV10, in a triple-zeta basis, in PySCF, in which at least one calculation stopped for want of memory, 2 runs (66 atoms): 383 to 394 s each on 32 vCPUs (AMD EPYC, Intel Xeon).", "single points of a molecule or a capped cluster in HSE06-D3(BJ), ωB97M-V, r²SCAN+rVV10, in a triple-zeta basis, in PySCF, 2 runs (66 atoms): 772 to 1,220 s each on 60 vCPUs (AMD EPYC)."]}